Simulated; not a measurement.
{"formula": "La2Zn4InGa3", "space_group": "P-4m2", "property": "plasma frequency and Fermi velocity", "method": {"name": "r²SCAN", "program": "The DFT code and BoltzTraP2 26.3.1", "known_error": "In our tests on 28 metals, its plasma frequencies missed the measured ones by 13% in the median and were mostly too high, most of all in the magnets Fe and FeSn, at 1.7 and 2.6 times the measured."}, "notes": ["BoltzTraP2 interpolated the bands from 252 irreducible k-points. The sums over the Fermi surface are at 300 K, without spin–orbit coupling. The plasma frequency is Drude's, unscreened. All electrons are taken to have one mean free path λ, which isn't calculated. Correlations that make electrons heavier are left out."], "values": {"plasma_frequency_eV": 4.75, "rms_fermi_velocity_1e5_m_per_s": 7.89, "resistivity_times_mean_free_path_1e-16_ohm_m2": 18.4, "lowest_plasma_frequency_eV": 3.45, "highest_plasma_frequency_eV": 5.28, "resistivity_times_mean_free_path_along_best_axis_1e-16_ohm_m2": 15.6, "resistivity_times_mean_free_path_along_worst_axis_1e-16_ohm_m2": 28.3}, "structure": {"cell": {"a": 4.328, "c": 10.815}, "sites": [["La", "2g", 0, 0.5, 0.2383], ["Zn", "1a", 0, 0, 0], ["Zn", "1b", 0.5, 0.5, 0], ["Zn", "2g", 0, 0.5, 0.6454], ["In", "1c", 0.5, 0.5, 0.5], ["Ga", "1d", 0, 0, 0.5], ["Ga", "2g", 0, 0.5, 0.8724]], "relaxed_in": "r²SCAN", "starting_structure": "a calculated one from the Alexandria database"}, "ground_state": {"method": "r²SCAN", "program": "dft", "energy_above_hull_meV_per_atom": 17, "magnetic_order": "none"}, "notes_on_the_results": {"notes": ["The plasma frequency is 5.28 eV in the ab plane and 3.45 along c, with a root mean square of 4.75. On their own k-mesh, these sums have 0.28 states per eV and atom at the Fermi level.", "The resistivity times λ is 15.6 × 10⁻¹⁶ Ω m² in the ab plane and 28.3 along c, with a harmonic mean of 18.4."]}, "run_times": {"this_property": ["r²SCAN single point with band energies (10 atoms, 256 k-points, bands at 50 k-points): 18 s on 4 vCPUs (AMD EPYC).", "r²SCAN single point with band energies, 4 runs (10 atoms, 256 k-points): from 12 s (bands at 105 k-points) to 27 s (bands at 320 k-points) on 16 vCPUs (AMD EPYC), summing to 83 s.", "BoltzTraP2, band interpolation and Boltzmann transport, 3 runs (10 atoms, 4 bands): from 6 s (50 irreducible k-points) to 8 s (105 irreducible k-points) on 4 vCPUs (AMD EPYC), summing to 20 s.", "Together these used 25 vCPU-minutes."]}}